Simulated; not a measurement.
{"formula": "Eu4Re6O19", "space_group": "I23", "property": "magnetic ground state among collinear orders", "method": {"name": "r²SCAN", "program": "dft", "known_error": "On compounds whose moments are Eu's in our tests, it told rightly whether a magnet has a net moment or is an antiferromagnet in 40 of 65, gave a net moment to 25 of the 51 antiferromagnets, and gave moments to all 6 that have no magnetic order. Its competing phases and elements may have used any of our builds. Put on one zero, their energies agreed within 0.13 meV per atom in nine of ten, but about one magnetic run in fifty ended in another state."}, "notes": ["The moments are spins alone, and a site's is that within a sphere whose radius is about 0.4 of its atom's shortest bond.", "A label such as O1 counts that element's sites, in the structure's order.", "The values with spin–orbit coupling rest on a further run, with no atom moved and the spins started along c. All the others leave it out.", "The polarisation is averaged over about 0.1 eV.", "r²SCAN can make the volume of a compound of divalent Eu 5% too small. It also binds trivalent Eu too weakly, by about 0.6 eV for each Eu atom beyond its usual error, in our test against measurement.", "r²SCAN can choose the wrong magnetic order in a metal."], "caution": "Some of these results are doubtful; see the notes after them.", "structure": {"cell": {"a": 9.056}, "sites": [["Eu", "8c", 0.1504, 0.1504, 0.1504], ["Re", "12e", 0.1323, 0.5, 0], ["O", "2a", 0, 0, 0], ["O", "12d", 0.324, 0, 0], ["O", "24f", -0.0023, 0.2862, 0.3467]], "relaxed_in": "r²SCAN", "starting_structure": "a guess, made by putting other elements into another crystal's structure, and relaxing or resizing it with learned potentials"}, "values": {"magnetic_order": "ferromagnetic", "kind_of_order_is_decided_in_this_method": false, "net_moment_μB_per_formula_unit": 25.92, "magnetisation_T": 0.81, "site_moments_μB": {"Eu": 6.34, "O1": -0.06}, "spin_polarisation_at_fermi_level_percent": 77, "with_spin_orbit": {"sizes_of_spin_moments_μB": {"Eu": 6.31}, "net_spin_moment_μB_per_formula_unit": 25.7}, "without_it_on_the_same_k_points": {"sizes_of_spin_moments_μB": {"Eu": 6.34}, "net_spin_moment_μB_per_formula_unit": 25.78}, "list_of_orders": [{"order": "parallel spins", "energy_meV_per_magnetic_atom": 0}, {"order": "spins opposed in 2/3 of the Eu–Eu pairs at 3.85 Å and 1/3 at 5.20 Å", "energy_meV_per_magnetic_atom": 1.2}, {"order": "spins opposed in half of the Eu–Eu pairs at 3.85 Å and half at 5.20 Å", "energy_meV_per_magnetic_atom": 1.6}, {"order": "spins opposed in none of the Eu–Eu pairs at 3.85 Å and half at 5.20 Å", "energy_meV_per_magnetic_atom": 2.0}]}, "ground_state": {"method": "r²SCAN", "program": "dft", "energy_above_hull_meV_per_atom": 0}, "notes_on_the_results": {"notes": ["By their coarse meshes of k-points, the list's energies can be several meV off.", "Its Eu has a moment of about 6 μB, which marks it as trivalent, or nearly so. The real trivalent ion has no moment in its ground state, since its orbital moment, which is left out here, cancels its spin. r²SCAN also puts its one empty majority-spin 4f level at or just above the Fermi level, which closes any real gap or makes it far too narrow.", "The magnetic order is undecided, since the lowest states are too close to rank with confidence. One of them has opposed spins and no net moment, and the values are for another.", "This is the lowest state found from 20 collinear starts. The list's distances and energies, per Eu, are from rougher runs with fewer k-points, on the structure relaxed from parallel spins. With the full k-points, and relaxed only where that promised a gain, the best other state lies 0.6 meV per Eu higher. The list leaves out further states, from +2.9 up.", "r²SCAN puts europium's filled 4f states too high, which often closes a gap, and then makes its magnetic order and spin polarisation unreliable. In that functional the crystal's electrons nearly fill whole bands, so the real one may well be a semiconductor."]}}